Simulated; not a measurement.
{"title": "On amorphous Al₂O₃ with 7.2 F per nm², SiHCl(CH₃)₂ hands one H to one Al atom, and leaves with one of the surface's halogen atoms", "sort": "barrier of a ligand exchange", "process": "A model of a step in thermal atomic layer etching. Materials and reagents are varied systematically, so this pair needn't be a known or workable etch.", "equation": "F* + SiHCl(CH₃)₂ → H* + SiFCl(CH₃)₂", "notation": "A star marks what is bound to the surface. Each gas is the one written molecule, though some would condense or form dimers, as those of Al and Ga do strongly.", "surface": "amorphous Al₂O₃ with 7.2 F per nm². The reacting atom is one of the top Al atoms, chosen for its bonds to F. It starts with 2 O and 2 F as neighbours, of which 1 F is terminal. Only paths that hand the ligand to that atom were searched.", "series": [{"series": "On fluorides and fluorinated surfaces, SiHCl(CH₃)₂ hands one H to a metal atom, and leaves with one of the surface's halogen atoms", "what_changes": "the surface", "here": "amorphous Al₂O₃ with 7.2 F per nm²"}, {"series": "On surfaces of Al₂O₃ that end in a halide, SiHCl(CH₃)₂ hands one H to a metal atom, and leaves with one of the surface's halogen atoms", "what_changes": "the face or the site", "here": "amorphous Al₂O₃ with 7.2 F per nm²"}], "method": {"slab": "The slab was cut from a glass that the learned potential PET-MAD-S 1.6 quenched from the melt, and that r²SCAN+rVV10 relaxed to zero stress. Its lower part is held, and carries three split water molecules. That potential placed the water, and annealed the slab, and r²SCAN+rVV10 then chose among several forms. The top's F atoms took the places of the hydroxyls from four split water molecules. A search with that potential then led to a lower form of its top, which DFT confirmed and relaxed. For this record DFT relaxed all but the 52 held atoms of the slab's 103 (Al₃₆H₆O₅₃F₈), in a periodic cell of 10.36 by 10.70 Å at 90° (1.11 nm²) that is 27.5 Å high.", "dft": "Plane-wave PAW DFT, with a cutoff of 570 eV (around which the plane waves fade out), the Γ point alone, Gaussian smearing of 0.02 eV and a dipole correction. Each gas is one molecule in a box, at the same cutoff. Structures were converged on r²SCAN+rVV10's own forces, to 0.03 eV/Å unless a doubt says otherwise, by our optimiser, in which a learned potential only chooses the next point. Each energy is then a single point with a search for lower electronic states, magnetic ones included. The values in HSE06-D3(BJ), rev-vdW-DF2, RPBE and ωB97M-V are such single points on r²SCAN+rVV10's structures, and not those methods' own minima or saddles. RPBE has no dispersion term, so can put a state that dispersion binds, as it does a large adsorbed molecule, far too high.", "search": "Paths were searched with the potential PET-MAD (PET-MAD-S 1.6, learned from r²SCAN without spin), with D3(BJ) added. From 13 choices of reacting atoms it relaxed 224 poses with the bonds half made, tried to climb from 35 of them to saddles, and drove the bonds from 20 other starts, and found 22 paths, repeats included. The choices were of these sorts: Si goes to a terminal F of the same Al atom; Si goes to a terminal F that isn't bonded to that Al atom; Si goes to a bridging F of the same Al atom; Si goes to a bridging F that isn't bonded to that Al atom. 7 of the lowest paths were then tried in DFT. The record gives one that runs downhill from the gas if there is one, and otherwise the lowest, preferring those without side reactions. Each saddle has a negative curvature in DFT, and was followed down on both sides. A lower path, or another reaction altogether, may exist. Any barrier between the gas and the path's start wasn't searched for in DFT. Where a path's products lie above its saddle, it was ranked mostly by their energy in the potential. The potential also searched for deeper bound states, from about 30 starts in which the ligand had already passed. In r²SCAN+rVV10, none had a rise to the products over 0.1 eV above the path's largest.", "zero_point_terms": "They are harmonic, from the vibrations of 16 atoms at and around the reacting bonds, with all the others held.", "warnings": "The optimiser's points go through the program's interface for dynamics, which can warn of a trajectory's energy whenever the search jumps to an unrelated structure. A real change of electronic state at a given structure shows against its single point, and is then listed as a doubt."}, "known_errors": ["This sort missed our check against the temperatures at which chlorosilanes begin to exchange Cl for F on fluoride powders, which tests only an order. Over 14 cases, the path's highest point over the free reagent in r²SCAN+rVV10 put 16 of 22 like pairs (73%) in the measured order, where the mark was 75% and chance gives 50%. No other reagent or sort of surface was tested. Si(CH₃)₄, which doesn't react, lay above SiCl₄ on 5 of the 5 fluorides that have both values, where the mark was 5 of 6. No single step's measured barrier was found.", "A search with twice the effort and another seed led DFT to a highest saddle or a product over 0.1 eV lower in 8 of 28 repeated cases (by up to 1.19 eV), and to another sort of outcome in 3. On bare oxides alone, it found a lower one in 4 of 7. A finer k-mesh changed 14 cases' energies by 0.003 eV on average (0.4% of their mean size), and by at most 0.01.", "Molecules and crystals passed our check of the changes between like cases, against measured or tabulated enthalpies, which include the vibrations that these energies lack. r²SCAN+rVV10's mean errors, with their shares of the enthalpies' mean size, were 0.17 eV (5%) for 19 sublimations of halides, 0.10 eV (9%) for 13 gaseous dimers and adducts, 0.31 eV (33%) for 9 gas reactions that each exchange two to four F for Cl (half of it from InF₃ alone) and 0.33 eV (35%) for 4 reactions that form gaseous acetylacetonates. In the first two groups its values mostly lie above the enthalpies. On r²SCAN+rVV10's structures the four shares were 4, 8, 50 and 52% in HSE06-D3(BJ); 11, 10, 39 and 46% in rev-vdW-DF2; 43, 42, 41 and 53% in RPBE; 4, 5, 35 and 24% in ωB97M-V.", "Energies are electronic ones, extrapolated to no smearing, with no zero-point, thermal or entropy terms and no spin–orbit coupling. They hold for this slab and coverage, and the slab's size wasn't varied for this case."], "doubts": ["This is one patch of 1.1 nm² of one glass, whose sites differ from each other and from other patches'.", "Some of these results are doubtful; see the notes after them."], "reacting_bonds": {"site_and_mechanism": "Si goes to a terminal F of the same Al atom", "bonds_to_form": ["H105–Al84", "Si104–F101"], "bonds_to_break": ["Si104–H105"], "bonds_free_to_break_or_stay": ["F101–Al84"]}, "outcome": "One saddle was found on the path. The step's largest rise is from the adsorbed complex to the products apart.", "values": [{"quantity": "barrier", "definition": "The energy of the saddle less that of the adsorbed complex. The path itself starts 0.07 eV above the latter, and no barrier between those two was calculated.", "eV": {"r²SCAN+rVV10": 1.18, "HSE06-D3(BJ)": 1.22, "rev-vdW-DF2": 1.16, "RPBE": 1.04, "ωB97M-V": 1.28}, "agreement": "The slab's 4 methods with dispersion span 0.12 eV, or 10% of r²SCAN+rVV10's value.", "zero_point_term_to_add_eV": {"r²SCAN+rVV10": -0.02}}, {"quantity": "saddle's energy from the gas", "definition": "The energy of the saddle less that of the reactants apart. It's negative where the saddle lies below the gas's level.", "eV": {"r²SCAN+rVV10": 0.31, "HSE06-D3(BJ)": 0.26, "rev-vdW-DF2": 0.38, "RPBE": 0.99, "ωB97M-V": 0.37}, "agreement": "The slab's 4 methods with dispersion agree on the sign, and span 0.12 eV, or 39% of r²SCAN+rVV10's value. RPBE, without dispersion, has the same sign as r²SCAN+rVV10.", "zero_point_term_to_add_eV": {"r²SCAN+rVV10": 0.04}}, {"quantity": "reverse barrier", "definition": "The energy of the saddle less that of the path's end.", "eV": {"r²SCAN+rVV10": 0.59, "HSE06-D3(BJ)": 0.59, "rev-vdW-DF2": 0.57, "RPBE": 0.43, "ωB97M-V": 0.7}, "agreement": "The slab's 4 methods with dispersion span 0.13 eV, or 22% of r²SCAN+rVV10's value.", "zero_point_term_to_add_eV": {"r²SCAN+rVV10": 0.02}}, {"quantity": "largest rise", "definition": "Each method's own largest rise from one state to a later one, between the reactants and the products, among the states that it calculated. In r²SCAN+rVV10 it's from the adsorbed complex to the products apart.", "eV": {"r²SCAN+rVV10": 1.22, "HSE06-D3(BJ)": 1.31, "rev-vdW-DF2": 1.16, "RPBE": 1.04, "ωB97M-V": 1.28}, "agreement": "The slab's 4 methods with dispersion span 0.15 eV, or 12% of r²SCAN+rVV10's value.", "zero_point_term_to_add_eV": {"r²SCAN+rVV10": -0.08}}, {"quantity": "adsorption energy", "definition": "The energy of the adsorbed complex less that of the reactants apart. It's negative where the gas binds, before it reacts. Only places near the reacting sites were searched.", "eV": {"r²SCAN+rVV10": -0.88, "HSE06-D3(BJ)": -0.96, "rev-vdW-DF2": -0.78, "RPBE": -0.05, "ωB97M-V": -0.92}, "agreement": "The slab's 4 methods with dispersion agree on the sign, and span 0.18 eV, or 20% of r²SCAN+rVV10's value. RPBE, without dispersion, has the same sign as r²SCAN+rVV10.", "zero_point_term_to_add_eV": {"r²SCAN+rVV10": 0.06}}, {"quantity": "reaction energy", "definition": "The energy of the products apart less that of the reactants apart. It's negative where the step releases energy. The surface after was relaxed from this path's end, and may not be in its lowest form.", "eV": {"r²SCAN+rVV10": 0.35, "HSE06-D3(BJ)": 0.35, "rev-vdW-DF2": 0.31, "RPBE": 0.35, "ωB97M-V": 0.31}, "agreement": "The slab's 4 methods with dispersion agree on the sign, and span 0.04 eV, or 11% of r²SCAN+rVV10's value. RPBE, without dispersion, has the same sign as r²SCAN+rVV10.", "zero_point_term_to_add_eV": {"r²SCAN+rVV10": -0.02}}, {"quantity": "reaction energy before anything leaves", "definition": "The energy of the path's end less that of the reactants apart.", "eV": {"r²SCAN+rVV10": -0.29, "HSE06-D3(BJ)": -0.33, "rev-vdW-DF2": -0.18, "RPBE": 0.56, "ωB97M-V": -0.33}, "agreement": "The slab's 4 methods with dispersion agree on the sign, and span 0.15 eV, or 52% of r²SCAN+rVV10's value. RPBE, without dispersion, has the opposite sign to r²SCAN+rVV10.", "zero_point_term_to_add_eV": {"r²SCAN+rVV10": 0.02}}, {"quantity": "desorption energy of what leaves", "definition": "The energy of the products apart less that of the path's end. It includes the surface's relaxation afterwards, and no barrier to it was searched for.", "eV": {"r²SCAN+rVV10": 0.63, "HSE06-D3(BJ)": 0.68, "rev-vdW-DF2": 0.49, "RPBE": -0.21, "ωB97M-V": 0.64}, "agreement": "The slab's 4 methods with dispersion agree on the sign, and span 0.19 eV, or 30% of r²SCAN+rVV10's value. RPBE, without dispersion, has the opposite sign to r²SCAN+rVV10.", "zero_point_term_to_add_eV": {"r²SCAN+rVV10": -0.04}}], "rate_constants": {"about": "log₁₀ of rates in s⁻¹ over one saddle at one site, by harmonic transition-state theory. Each takes its method's energies, and r²SCAN+rVV10's quantum vibrations of the atoms that the zero-point terms cover, with those under 50 cm⁻¹ raised to that. The spread is that of the methods with dispersion. It isn't the whole error, since tunnelling, other paths, anharmonic motion and the other atoms' entropy are left out. None is given where a barrier is too low for the theory, or from a molecule that the method binds by under 3kT. They haven't been checked against measurements, and aren't rates of growth or etching.", "tables": [{"of": "From the gas over the saddle. It's for a free site and an ideal gas at 1 Torr, and holds while adsorbed molecules mostly desorb again. None is given where they would mostly fill the site.", "rates": [{"celsius": 150, "log10_per_second": {"r²SCAN+rVV10": -4.6, "HSE06-D3(BJ)": -4.1, "rev-vdW-DF2": -5.5, "RPBE": -12.7, "ωB97M-V": -5.3}, "spread_in_decades": 1.4}, {"celsius": 250, "log10_per_second": {"r²SCAN+rVV10": -3.7, "HSE06-D3(BJ)": -3.3, "rev-vdW-DF2": -4.4, "RPBE": -10.3, "ωB97M-V": -4.3}, "spread_in_decades": 1.1}, {"celsius": 350, "log10_per_second": {"r²SCAN+rVV10": -3.1, "HSE06-D3(BJ)": -2.7, "rev-vdW-DF2": -3.7, "RPBE": -8.6, "ωB97M-V": -3.6}, "spread_in_decades": 1.0}]}, {"of": "From the adsorbed complex over the saddle. The molecule can desorb instead, so this doesn't rank gases by how readily they react.", "rates": [{"celsius": 150, "log10_per_second": {"r²SCAN+rVV10": -1.7, "HSE06-D3(BJ)": -2.1, "rev-vdW-DF2": -1.4, "RPBE": null, "ωB97M-V": -2.9}, "spread_in_decades": 1.5}, {"celsius": 250, "log10_per_second": {"r²SCAN+rVV10": 1.0, "HSE06-D3(BJ)": 0.6, "rev-vdW-DF2": 1.2, "RPBE": null, "ωB97M-V": 0.0}, "spread_in_decades": 1.2}, {"celsius": 350, "log10_per_second": {"r²SCAN+rVV10": 2.8, "HSE06-D3(BJ)": 2.5, "rev-vdW-DF2": 3.0, "RPBE": null, "ωB97M-V": 2.0}, "spread_in_decades": 1.0}]}, {"of": "Backwards from the path's end over the saddle. The molecule can desorb instead, so this doesn't rank gases by how readily they react.", "rates": [{"celsius": 150, "log10_per_second": {"r²SCAN+rVV10": 5.1, "HSE06-D3(BJ)": 5.1, "rev-vdW-DF2": 5.5, "RPBE": null, "ωB97M-V": 3.9}, "spread_in_decades": 1.6}, {"celsius": 250, "log10_per_second": {"r²SCAN+rVV10": 6.5, "HSE06-D3(BJ)": 6.5, "rev-vdW-DF2": 6.8, "RPBE": null, "ωB97M-V": 5.5}, "spread_in_decades": 1.3}, {"celsius": 350, "log10_per_second": {"r²SCAN+rVV10": 7.4, "HSE06-D3(BJ)": 7.5, "rev-vdW-DF2": 7.7, "RPBE": null, "ωB97M-V": 6.6}, "spread_in_decades": 1.1}]}]}, "states": {"about": "All of these are r²SCAN+rVV10's, unless a key names another method. An atom's number is its place in the cell, and a bonded neighbour is any atom within about 1.3 times the sum of the covalent radii, which at a saddle can be a mere contact. Energies count from the surface before the step, with any arriving gas far away. An imaginary wavenumber is from DFT's curvature along a direction that the optimiser's model gave, so its size is a lower limit. Stiff vibrations are the harmonic ones above 1300 cm⁻¹, of the atoms around the reacting bonds alone. A slab's gap and edges are those of the whole thin slab at its k-points, surface states and underside included, so they aren't the material's own. Where a molecule has no bound empty level, its LUMO is a state of its box. The dipole is the whole cell's, and is positive where its positive end is on top.", "in_order": [{"state": "the surface before the step", "is": "a minimum", "lengths_Å": {"F101–Al84": 1.64}, "bonded_neighbours_Å": {"Al84": "F101 1.64, F100 1.75, O86 1.78, O87 1.80", "F101": "Al84 1.64"}, "bader_charges_e": {"Al84": 2.6, "F101": -0.87}, "gap_eV": {"r²SCAN+rVV10": 4.63, "HSE06-D3(BJ)": 5.66}, "band_edges_from_the_vacuum_eV": {"r²SCAN+rVV10": {"highest_filled": -8.27, "lowest_empty": -3.63}, "HSE06-D3(BJ)": {"highest_filled": -9.13, "lowest_empty": -3.47}}, "dipole_e_Å": -1.2}, {"state": "the arriving gas", "is": "a molecule of SiC₂H₇Cl", "lengths_Å": {"Si104–H105": 1.48}, "bonded_neighbours_Å": {"Si104": "H105 1.48, C107 1.86, C111 1.86, Cl106 2.07", "H105": "Si104 1.48"}, "bader_charges_e": {"Si104": 2.92, "H105": -0.7}, "homo_lumo_gap_eV": {"r²SCAN+rVV10": 7.35, "HSE06-D3(BJ)": 7.63}}, {"state": "the adsorbed complex", "is": "a minimum off the path, the lowest that was found with the gas whole, which may lie at another site", "energy_eV": -0.88, "lengths_Å": {"Si104–H105": 1.47, "Cl106–Al89": 2.44, "Si104–F101": 2.45}, "bonded_neighbours_Å": {"Al89": "O90 1.83, O81 1.86, O78 1.88, O56 2.05, F71 1.84, Cl106 2.44", "F101": "Al84 1.68", "Si104": "H105 1.47, C111 1.84, C107 1.84, Cl106 2.21", "H105": "Si104 1.47", "Cl106": "Si104 2.21, Al89 2.44"}, "bader_charges_e": {"Al89": 2.6, "F101": -0.88, "Si104": 2.9, "H105": -0.7, "Cl106": -0.8, "sum over the atoms from the gas": 0.05}, "gap_eV": {"r²SCAN+rVV10": 4.64, "HSE06-D3(BJ)": 5.68}, "dipole_e_Å": -0.71, "other_bonds_since_the_reactants": "Al89–Cl106 formed, and Al63–F100 parted"}, {"state": "the path's start", "is": "a minimum", "energy_eV": -0.81, "lengths_Å": {"H105–Al84": 3.3, "Si104–F101": 3.41, "Si104–H105": 1.47, "F101–Al84": 1.65}, "other_bonds_since_the_reactants": "Al89–Cl106 formed"}, {"state": "the saddle", "is": "a saddle", "energy_eV": 0.31, "lengths_Å": {"H105–Al84": 1.76, "Si104–F101": 2.02, "Si104–H105": 1.62, "F101–Al84": 1.76}, "angles_deg": {"Si104–H105–Al84": 114, "F101–Al84–H105": 76, "H105–Si104–F101": 73, "Al84–F101–Si104": 97}, "imaginary_wavenumber_per_cm": 104, "bonded_neighbours_Å": {"Al84": "H105 1.76, F101 1.76, F100 1.78, O87 1.81, O86 1.81", "F101": "Al84 1.76, Si104 2.02", "Si104": "H105 1.62, C107 1.85, C111 1.86, F101 2.02, Cl106 2.12", "H105": "Si104 1.62, Al84 1.76"}, "bader_charges_e": {"Al84": 2.59, "F101": -0.89, "Si104": 2.95, "H105": -0.77}, "gap_eV": {"r²SCAN+rVV10": 4.37, "HSE06-D3(BJ)": 5.17}, "dipole_e_Å": -0.82, "other_bonds_since_the_reactants": "Al75–F100 formed, and Al63–F100 parted"}, {"state": "the path's end", "is": "a minimum", "energy_eV": -0.29, "lengths_Å": {"H105–Al84": 1.58, "Si104–F101": 1.62, "Si104–H105": 2.87, "F101–Al84": 2.35}, "bonded_neighbours_Å": {"Al84": "H105 1.58, F100 1.74, F101 2.35, O86 1.80, O87 1.83", "F101": "Si104 1.62, Al84 2.35", "Si104": "F101 1.62, C111 1.83, C107 1.83, Cl106 2.12", "H105": "Al84 1.58"}, "bader_charges_e": {"Al84": 2.53, "F101": -0.9, "Si104": 3.05, "H105": -0.75}, "gap_eV": {"r²SCAN+rVV10": 4.63, "HSE06-D3(BJ)": 5.6}, "dipole_e_Å": -0.46, "other_bonds_since_the_reactants": "Al89–Cl106 formed, and Al63–F100 parted"}, {"state": "the surface after the step", "is": "a minimum", "lengths_Å": {"H105–Al84": 1.56}, "stiff_vibrations_per_cm": [2014], "bonded_neighbours_Å": {"Al84": "H105 1.56, F100 1.77, O86 1.79, O87 1.82", "H105": "Al84 1.56"}, "bader_charges_e": {"Al84": 2.5, "H105": -0.73}, "gap_eV": {"r²SCAN+rVV10": 4.64, "HSE06-D3(BJ)": 5.67}, "band_edges_from_the_vacuum_eV": {"r²SCAN+rVV10": {"highest_filled": -8.01, "lowest_empty": -3.37}, "HSE06-D3(BJ)": {"highest_filled": -8.85, "lowest_empty": -3.18}}, "dipole_e_Å": -1.04}, {"state": "the leaving gas", "is": "a molecule of SiC₂H₆ClF", "lengths_Å": {"Si104–F101": 1.6}, "bonded_neighbours_Å": {"F101": "Si104 1.60", "Si104": "F101 1.60, C107 1.84, C111 1.84, Cl106 2.06"}, "bader_charges_e": {"F101": -0.87, "Si104": 3.08}, "homo_lumo_gap_eV": {"r²SCAN+rVV10": 7.42, "HSE06-D3(BJ)": 7.71}}]}, "structures": {"about": "Positions in Å of the reacting groups and the atoms that hold them, with the vacuum along +z. The minima and saddles are r²SCAN+rVV10's. The slab is periodic in its plane, so two bonded atoms may be printed a cell apart.", "the path's start": "Al84 7.92 0.12 15.72; O86 7.70 1.89 15.74; O87 6.60 -0.64 14.78; Al89 7.78 -4.90 15.28; F100 9.52 0.29 15.05; F101 8.06 -0.64 17.18; Si104 5.92 -3.10 18.17; H105 6.00 -2.25 16.99; Cl106 7.27 -4.73 17.74; C107 6.61 -2.31 19.69; H108 6.66 -3.01 20.53; H109 7.60 -1.91 19.49; H110 5.96 -1.48 19.99; C111 4.26 -3.89 18.38; H112 3.51 -3.11 18.54; H113 3.98 -4.45 17.49; H114 4.24 -4.56 19.24", "the saddle": "Al84 7.71 0.06 15.97; O86 7.53 1.85 15.72; O87 6.55 -0.65 14.78; Al89 7.79 -4.94 15.13; F100 9.43 0.44 15.71; F101 8.11 -1.44 16.80; Si104 6.77 -1.26 18.29; H105 6.67 0.08 17.39; Cl106 6.51 -3.34 17.96; C107 8.09 -0.97 19.54; H108 7.75 -1.31 20.52; H109 9.01 -1.49 19.28; H110 8.31 0.10 19.62; C111 5.05 -0.88 18.92; H112 5.02 0.14 19.29; H113 4.32 -0.99 18.12; H114 4.78 -1.57 19.73", "the path's end": "Al84 7.51 0.19 16.17; O86 7.50 1.93 15.70; O87 6.53 -0.63 14.85; Al89 7.81 -4.93 15.22; F100 9.23 0.25 15.97; F101 7.84 -2.05 16.82; Si104 7.24 -2.68 18.19; H105 6.92 0.12 17.63; Cl106 7.26 -4.75 17.76; C107 8.45 -2.36 19.52; H108 8.17 -2.88 20.44; H109 9.44 -2.71 19.22; H110 8.50 -1.29 19.72; C111 5.48 -2.24 18.46; H112 5.40 -1.27 18.95; H113 4.94 -2.18 17.51; H114 5.01 -3.00 19.09"}, "notes_on_the_results": {"doubts": ["In the adsorbed complex, from which the barrier counts, the gas is bonded to Al89 and not to the reacting site. It binds there by 0.88 eV in r²SCAN+rVV10, so much of that value may be its release, and not the reaction's own barrier."]}, "run_times": ["search for a molecule's low forms with the learned potential OrbMol-v2, 2 runs (11 atoms): 16 to 19 s each on 8 vCPUs (AMD EPYC).", "search for the step's paths with the learned potential PET-MAD and D3(BJ) (114 atoms): 6,159 s on 16 vCPUs (AMD EPYC).", "r²SCAN+rVV10 relaxation, with the learned potential PET-MAD choosing the steps, 11 runs (103 to 114 atoms): 45 to 240 s each on 16 vCPUs (AMD EPYC, Intel Xeon).", "r²SCAN+rVV10 single point, with a search for lower electronic states, 14 runs (103 to 114 atoms): 42 to 116 s each on 16 vCPUs (AMD EPYC, Intel Xeon).", "r²SCAN+rVV10 relaxation of a molecule in the DFT code, with the learned potential PET-MAD choosing the steps, 3 runs (11 atoms): 21 to 118 s each on 8 vCPUs (AMD EPYC, Intel Xeon).", "r²SCAN+rVV10 single point of a molecule in the DFT code, with a search for lower electronic states, 5 runs (11 atoms): 28 to 137 s each on 8 vCPUs (AMD EPYC, Intel Xeon).", "r²SCAN+rVV10 search for saddles and their ends in the DFT code, with the learned potential PET-MAD choosing the steps (114 atoms): 1,448 s on 16 vCPUs (Intel Xeon).", "rev-vdW-DF2 single point of a molecule in the DFT code, with a search for lower electronic states, 4 runs (11 atoms): 27 to 98 s each on 8 vCPUs (AMD EPYC, Intel Xeon).", "RPBE single point of a molecule in the DFT code, with a search for lower electronic states, 4 runs (11 atoms): 12 to 24 s each on 8 vCPUs (AMD EPYC, Intel Xeon).", "HSE06-D3(BJ) single point of a molecule in the DFT code, with a search for lower electronic states, 4 runs (11 atoms): 26 to 38 s each on 8 vCPUs (AMD EPYC, AMD EPYC 9755).", "ωB97M-V single point of a molecule in the DFT code, with a search for lower electronic states, 2 runs (11 atoms): 90 to 112 s each on 8 vCPUs (AMD EPYC, AMD EPYC 9755).", "rev-vdW-DF2 single point, with a search for lower electronic states, 3 runs (103 atoms): 44 to 57 s each on 16 vCPUs (AMD EPYC, Intel Xeon).", "RPBE single point, with a search for lower electronic states, 3 runs (103 atoms): 21 to 69 s each on 16 vCPUs (AMD EPYC, Intel Xeon).", "HSE06-D3(BJ) single point, with a search for lower electronic states, 2 runs (103 atoms): 11 to 14 s each on one H200.", "ωB97M-V single point, with a search for lower electronic states, 2 runs (103 atoms): 21 to 22 s each on one H200.", "rev-vdW-DF2 single points on 4 structures in the DFT code, with a search for lower electronic states (114 atoms): 187 s on 16 vCPUs (AMD EPYC).", "RPBE single points on 4 structures in the DFT code, with a search for lower electronic states (114 atoms): 132 s on 16 vCPUs (AMD EPYC 9755).", "HSE06-D3(BJ) single points on 4 structures in the DFT code, with a search for lower electronic states (114 atoms): 55 s on one H100.", "ωB97M-V single points on 4 structures in the DFT code, with a search for lower electronic states (114 atoms): 110 s on one H100.", "r²SCAN+rVV10 force constants by finite differences in the DFT code, 5 runs (103 to 114 atoms): 244 to 2,182 s each on 16 vCPUs (AMD EPYC, Intel Xeon).", "r²SCAN+rVV10 force constants by finite differences in the DFT code, 2 runs (11 atoms): 246 to 498 s each on 8 vCPUs (AMD EPYC, Intel Xeon).", "search for bound states with the learned potential PET-MAD and D3(BJ) (114 atoms): 276 s on 16 vCPUs (Intel Xeon).", "search for low forms with the learned potential PET-MAD and D3(BJ) (103 atoms): 1,504 s on 16 vCPUs (AMD EPYC).", "HSE06-D3(BJ) single point, with a search for lower electronic states (103 atoms): 410 s on 16 vCPUs (Intel Xeon).", "ωB97M-V single point, with a search for lower electronic states (103 atoms): 722 s on 16 vCPUs (Intel Xeon).", "r²SCAN+rVV10 relaxation of a molecule in the DFT code, with the learned potential OrbMol-v2 choosing the steps, 2 runs (11 atoms): 19 to 21 s each on 16 vCPUs (AMD EPYC).", "a run of the DFT code that needed more memory, 2 runs (11 atoms): 24 to 52 s each on 8 vCPUs (AMD EPYC).", "ωB97M-V single point of a molecule in the DFT code, with a search for lower electronic states (11 atoms): 19 s on one H100.", "ωB97M-V single point of a molecule in the DFT code, with a search for lower electronic states (11 atoms): 19 s on one H200."]}